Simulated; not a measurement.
{"formula": "CePt2Sn", "space_group": "P6_3/mmc", "property": "magnetic ground state among collinear orders", "method": {"name": "r²SCAN", "program": "dft", "known_error": "On compounds of Ce, Yb and the actinides in our tests, it told rightly whether a magnet has a net moment or is an antiferromagnet in 29 of 41, and gave moments to 30 of 43 that have no magnetic order. Its competing phases and elements may have used any of our builds. Put on one zero, their energies agreed within 0.13 meV per atom in nine of ten, but about one magnetic run in fifty ended in another state."}, "notes": ["The moments are spins alone, and a site's is that within a sphere whose radius is about 0.4 of its atom's shortest bond.", "The values with spin–orbit coupling rest on a further run, with no atom moved and the spins started along c. All the others leave it out. A small change in Ce's spin doesn't show that the coupling matters little.", "r²SCAN leaves the 4f electron of trivalent Ce at the Fermi level, which can make an insulator a metal. A partly filled 4f shell has several states in r²SCAN, and a calculation can end in one that is up to 0.1 eV per atom above the lowest.", "r²SCAN can give a metal moments that are too large, or that the real one lacks, and can choose the wrong order.", "The moment on Ce is the spin alone, without the orbital moment, which opposes the spin and is usually larger."], "caution": "Some of these results are doubtful; see the notes after them.", "structure": {"cell": {"a": 4.588, "c": 9.316}, "sites": [["Ce", "2c", "1/3", "2/3", 0.25], ["Pt", "4f", "1/3", "2/3", 0.5863], ["Sn", "2a", 0, 0, 0]], "relaxed_in": "r²SCAN", "starting_structure": "a calculated one from the Alexandria database"}, "values": {"magnetic_order": "antiferromagnetic", "kind_of_order_is_decided_in_this_method": false, "net_moment_μB_per_formula_unit": 0.0, "site_moments_μB": {"Ce": [0.78, -0.78]}, "with_spin_orbit": {"sizes_of_spin_moments_μB": {"Ce": 0.69}}, "without_it_on_the_same_k_points": {"sizes_of_spin_moments_μB": {"Ce": 0.76}}, "list_of_orders_from_another_structure_or_filling": [{"order": "the ground state's order (spins opposed in none of the Ce–Ce pairs at 4.58 Å and half at 5.34 Å)", "energy_meV_per_magnetic_atom": -25}, {"order": "spins opposed in 2/3 of the Ce–Ce pairs at 4.58 Å and half at 5.34 Å", "energy_meV_per_magnetic_atom": -24}, {"order": "parallel spins", "energy_meV_per_magnetic_atom": 0}, {"order": "spins opposed in none of the Ce–Ce pairs at 4.58 Å and all at 5.34 Å", "energy_meV_per_magnetic_atom": 1.6}]}, "ground_state": {"method": "r²SCAN", "program": "dft", "energy_above_hull_meV_per_atom": 11}, "notes_on_the_results": {"notes": ["By their coarse meshes of k-points, the list's energies can be several meV off.", "The magnetic order is undecided, since the lowest states are too close to rank with confidence. One of them has a net moment of 0.9 μB per formula unit, and the values are for another. Spins are parallel out to 4.59 Å, and opposed in half of the Ce–Ce pairs at 5.36 Å and in half at 7.05 Å. The spins form (001) layers 4.7 Å apart, two up and two down.", "This is the lowest state found from seven collinear starts. The list's distances and energies, per Ce, are from rougher runs with fewer k-points, on the structure to which parallel spins first relaxed. With the two compared states relaxed and with the full k-points, this state lies 1.5 meV per Ce below parallel spins. The list leaves out further states, from +2.9 up.", "Parallel spins gain 31 meV per Ce by a distortion that changes the crystal's symmetry, to which an opposed order led, and the comparison allows for that. Much of that gain may come from another filling of the f orbitals, and not from the atoms' moves.", "The list is from before parallel spins gained 31 meV per Ce, so its differences hold much of that gain, and aren't couplings of the spins."]}}